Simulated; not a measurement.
{"formula": "ScIrZn", "space_group": "Cmcm", "property": "Mössbauer parameters", "of": {"nucleus": "193Ir"}, "method": {"name": "r²SCAN", "program": "dft", "known_error": "These runs use's own PAW data, which differ from the ground state's."}, "notes": ["Spin–orbit coupling is left out, which can move the gradients at and beside Ir. In our tests it moved some heavy elements' by next to nothing, and Bi's in Bi₂Se₃ by over half."], "structure": {"cell": {"a": 4.128, "b": 9.208, "c": 5.277}, "sites": [["Sc", "4c", 0, 0.2857, 0.25], ["Ir", "4c", 0, 0.59, 0.25], ["Zn", "4a", 0, 0, 0]], "relaxed_in": "r²SCAN", "starting_structure": "a calculated one, made by putting other elements into a structure from the Materials Project or the Crystallography Open Database and relaxing it with the learned potential PET-OMat"}, "values": {"sites": {"Ir": {"isomer_shift_mm_per_s": 1.18, "quadrupole_splitting_mm_per_s": 2.91, "Vzz_1e21_V_per_m2": 17.6, "asymmetry": 0.66, "Vzz_axis": "along b (towards a neighbouring Sc)"}}}, "ground_state": {"method": "r²SCAN", "program": "dft", "energy_above_hull_meV_per_atom": 64, "magnetic_order": "none"}, "notes_on_the_results": {"notes": ["The parameters are for atoms at rest. Velocities are for the γ ray of 73 keV. The splitting has the sign of eQVzz, for the ground level's tabulated quadrupole moment Q of +751 mb (Stone, IAEA, INDC(NDS)-0833, 2021).", "By Löwdin's projections in the DFT code, Ir's d orbitals hold 8.39 electrons, and dxy + dx²−y² − (dxz + dyz)/2 − dz² is −0.06, with z along the axis of Vzz. These counts move charge from anions to cations, so they compare only between sites with like neighbours, and to about 0.03 electron. A positive imbalance makes Vzz more positive, but uneven p orbitals, which aren't counted, often outweigh it.", "The isomer shift is against Ir metal, from the density at the nucleus by a straight line that is fitted to the measured shifts of 7 sites. So few sites make the known error itself unsure, and five of them are complex ions, which we calculated in salts of our own choice."]}, "run_times": {"this_property": ["r²SCAN single point with electric field gradients (6 atoms, 3,960 k-points): 70 s on 4 vCPUs (Intel Xeon).", "r²SCAN single point with electric field gradients on a coarser k-mesh as a check (6 atoms, 1,764 k-points): 33 s on 4 vCPUs (Intel Xeon).", "r²SCAN single point (6 atoms, 960 k-points): 26 s on 4 vCPUs (AMD EPYC).", "Together these used 8.6 vCPU-minutes."]}}